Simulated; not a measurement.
{"series": "Capture at the levels of Zr_Hf–Cu_i in monoclinic HfO₂", "what_changes": "the charge", "about": "These values are gathered from the members' own records, and the series may have further members that aren't given here. A pair of members is compared in the methods that have both. The methods disagree on it if two put it in opposite orders, each by more than any stated margin, and it's otherwise too close to tell if one is within that margin. Signs are counted likewise. A percentage is null where the mean size is within the margin. Agreement between methods doesn't show that they're right.", "quantities": [{"quantity": "the level above the valence band, in eV", "methods_and_checks": ["DFT, in supercells of 120 to 224 sites, with the screened hybrid HSE06, r²SCAN with 1/ε∞ of exact exchange (DD-r²SCAN), the middle-range hybrid HISS and plain r²SCAN. Each has its own band edges and its own curves, along the line between the two charges' minima. A small v is a vacancy. HSE06's levels passed their lab check, missing 55 measured ones, mostly in Si, Ge and GaN, by 0.13 eV on average (10% of the gap), while HISS's and r²SCAN's failed it. HSE06's differences within a host missed by 0.14 eV, nearly their own mean size, its only three in oxides were about 0.4 eV too shallow, and no gate oxide or silicon nitride was checked."], "members": [{"member": "(+3/+2)", "HSE06": 0.64, "DD-r²SCAN": 0.94, "HISS": 0.91, "r²SCAN": 0.33}, {"member": "(+1/0)", "note": "0 is never the stable charge. Its own record has further notes.", "HSE06": 4.86, "DD-r²SCAN": 5.35, "HISS": 5.59, "r²SCAN": 4.0}, {"member": "(0/-1)", "note": "0 is never the stable charge.", "HSE06": 4.66, "DD-r²SCAN": 5.18, "HISS": 5.4, "r²SCAN": 3.81}], "agreement": {"margin": 0.03, "all methods": {"on_each_member's_sign": {"agree": 3, "disagree": 0}, "on_each_pair's_order": {"agree": 3, "disagree": 0}}, "DD-r²SCAN against HSE06": {"on_each_member's_sign": {"agree": 3, "disagree": 0}, "on_each_pair's_order": {"agree": 3, "disagree": 0}, "mean_difference": 0.437, "mean_absolute_difference_as_percent_of_the_mean_size": 12.9, "mean_absolute_difference_in_changes_between_members_as_percent_of_their_mean_size": 5.2}, "HISS against HSE06": {"on_each_member's_sign": {"agree": 3, "disagree": 0}, "on_each_pair's_order": {"agree": 3, "disagree": 0}, "mean_difference": 0.58, "mean_absolute_difference_as_percent_of_the_mean_size": 17.1, "mean_absolute_difference_in_changes_between_members_as_percent_of_their_mean_size": 11.1}, "r²SCAN against HSE06": {"on_each_member's_sign": {"agree": 3, "disagree": 0}, "on_each_pair's_order": {"agree": 3, "disagree": 0}, "mean_difference": -0.673, "mean_absolute_difference_as_percent_of_the_mean_size": 19.9, "mean_absolute_difference_in_changes_between_members_as_percent_of_their_mean_size": 13.0}}}, {"quantity": "the mean of the two charges' relaxation energies, in eV", "methods_and_checks": ["DFT, in supercells of 120 to 224 sites, with the screened hybrid HSE06, r²SCAN with 1/ε∞ of exact exchange (DD-r²SCAN), the middle-range hybrid HISS and plain r²SCAN. Each has its own band edges and its own curves, along the line between the two charges' minima. A small v is a vacancy. These missed their lab check: 20 in HSE06, mostly in GaN, were too large by 0.17 eV on average (53% of their mean), as an offset and not a factor, though changes within a host were good to 28%."], "members": [{"member": "(+3/+2)", "HSE06": 1.06, "DD-r²SCAN": 1.1, "HISS": 1.18, "r²SCAN": 0.87}, {"member": "(+1/0)", "note": "0 is never the stable charge. Its own record has further notes. HSE06's and r²SCAN's rest on an extended curve.", "HSE06": 1.07, "DD-r²SCAN": 1.1, "HISS": 1.12, "r²SCAN": 0.97}, {"member": "(0/-1)", "note": "0 is never the stable charge.", "HSE06": 0.97, "HISS": 1.04, "r²SCAN": 0.9}]}, {"quantity": "the classical barrier to capturing an electron, in eV, where the level is in the gap and the curves give one under 2.5", "methods_and_checks": ["DFT, in supercells of 120 to 224 sites, with the screened hybrid HSE06, r²SCAN with 1/ε∞ of exact exchange (DD-r²SCAN), the middle-range hybrid HISS and plain r²SCAN. Each has its own band edges and its own curves, along the line between the two charges' minima. A small v is a vacancy. These missed their lab check: half of 16 in HSE06 were 0.12 to 2.3 eV where the measured activation energy is under 0.09, so a high one doesn't show that the real capture is slow."], "members": [{"member": "(+3/+2)", "note": "HSE06's is over 2.5."}, {"member": "(+1/0)", "note": "0 is never the stable charge. Its own record has further notes. HSE06's, DD-r²SCAN's and r²SCAN's rest on an extended curve.", "HSE06": 0.0, "DD-r²SCAN": 0.02, "HISS": 0.0, "r²SCAN": 0.03}, {"member": "(0/-1)", "note": "0 is never the stable charge. HSE06's rests on an extended curve.", "HSE06": 0.0, "DD-r²SCAN": 0.05, "HISS": 0.01, "r²SCAN": 0.0}], "agreement": {"margin": 0.03, "all methods": {"on_each_member's_sign": {"agree": 0, "disagree": 0, "too_close_to_tell": 2}, "on_each_pair's_order": {"agree": 0, "disagree": 0}}, "DD-r²SCAN against HSE06": {"on_each_member's_sign": {"agree": 0, "disagree": 0, "too_close_to_tell": 2}, "on_each_pair's_order": {"agree": 0, "disagree": 0}, "mean_difference": 0.035, "mean_absolute_difference_as_percent_of_the_mean_size": null, "mean_absolute_difference_in_changes_between_members_as_percent_of_their_mean_size": null}, "HISS against HSE06": {"on_each_member's_sign": {"agree": 0, "disagree": 0, "too_close_to_tell": 2}, "on_each_pair's_order": {"agree": 0, "disagree": 0}, "mean_difference": 0.005, "mean_absolute_difference_as_percent_of_the_mean_size": null, "mean_absolute_difference_in_changes_between_members_as_percent_of_their_mean_size": null}, "r²SCAN against HSE06": {"on_each_member's_sign": {"agree": 0, "disagree": 0, "too_close_to_tell": 2}, "on_each_pair's_order": {"agree": 0, "disagree": 0}, "mean_difference": 0.015, "mean_absolute_difference_as_percent_of_the_mean_size": null, "mean_absolute_difference_in_changes_between_members_as_percent_of_their_mean_size": null}}}, {"quantity": "the classical barrier to capturing a hole, in eV, where the level is in the gap and the curves give one under 2.5", "methods_and_checks": ["DFT, in supercells of 120 to 224 sites, with the screened hybrid HSE06, r²SCAN with 1/ε∞ of exact exchange (DD-r²SCAN), the middle-range hybrid HISS and plain r²SCAN. Each has its own band edges and its own curves, along the line between the two charges' minima. A small v is a vacancy. These missed their lab check: half of 16 in HSE06 were 0.12 to 2.3 eV where the measured activation energy is under 0.09, so a high one doesn't show that the real capture is slow."], "members": [{"member": "(+3/+2)", "HSE06": 0.04, "DD-r²SCAN": 0.0, "HISS": 0.01, "r²SCAN": 0.08}, {"member": "(+1/0)", "note": "0 is never the stable charge. Its own record has further notes. HSE06's is over 2.5."}, {"member": "(0/-1)", "note": "0 is never the stable charge. HSE06's is over 2.5."}]}]}